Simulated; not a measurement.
{"formula": "KBe2InF8", "space_group": "C2/m", "property": "relaxed structure and formation energy", "method": {"name": "r²SCAN", "program": "dft", "known_error": "On oxides and halides in our tests, it missed measured formation enthalpies by 0.07 eV per atom and volumes by 1% on average. Its competing phases and elements may have used any of our builds. Put on one zero, their energies agreed within 0.13 meV per atom in nine of ten, but about one magnetic run in fifty ended in another state."}, "notes": ["A learned potential took the relaxation's first steps, and DFT finished it. No distortion of lower symmetry was looked for, except any that an order of spins or orbitals brings, so the crystal may be unstable against one.", "The hull is built from a list of measured and predicted phases of these elements, in the same method. Most of those were relaxed by a learned potential and then loosely by DFT, which in a few left the potential's cell as it was.", "A label such as F1 counts that element's sites, in the structure's order.", "The formation energy is relative to bcc K, hcp Be, tetragonal In and F₂ molecules.", "Our list of phases has no other structure of this formula, so none was compared.", "The gap of a halide in r²SCAN is typically 25 to 35% too narrow, by our tests."], "values": {"formation_energy_eV_per_atom": -3.206, "energy_above_hull_meV_per_atom": 29, "cohesive_energy_eV_per_atom": 4.7, "band_gap_eV": 5.88, "gap_is_direct": false, "least_direct_gap_eV": 5.93, "density_g_per_cm3": 3.12, "volume_Å3_per_atom": 14.35, "magnetic_order": "none", "dimensions_of_bonding": 3, "is_polar": false, "nearest_neighbours_Å": {"Be–F": 1.47, "In–F": 2.06, "K–F": 2.69}, "neighbours": {"K": "10 F (2 at 2.69, 4 at 2.81 and 4 at 3.24 Å)", "Be": "4 F (1 at 1.47 and 3 at 1.58 Å) [BeF₄ tetrahedron, angles 104 to 117°]", "In": "6 F (2 at 2.06 and 4 at 2.08 Å) [InF₆ octahedron, angles 85 to 95°]", "F1": "1 Be at 1.58 Å and 1 In at 2.06 Å", "F2": "1 Be at 1.47 Å and 3 K (1 at 2.69 and 2 at 3.24 Å)", "F3": "1 Be at 1.58 Å, 1 In at 2.08 Å and 1 K at 2.81 Å"}, "shortest_distances_of_other_pairs_Å": {"Be–In": 3.37, "K–Be": 3.61, "K–In": 3.96}, "lowest_mixture_of_other_formulas": [{"formula": "KBeInF6", "space_group": "P2_1/m", "share_of_atoms": 0.75, "formation_energy_eV_per_atom": -3.145, "structure_is_by_analogy": true}, {"formula": "BeF2", "space_group": "P3_121", "share_of_atoms": 0.25, "formation_energy_eV_per_atom": -3.503, "structure_is_from": "the Materials Project"}], "energy_above_that_mixture_meV_per_atom": 29}, "structure": {"cell": {"a": 8.114, "b": 5.373, "c": 7.923, "beta": 94.15}, "sites": [["K", "2a", 0, 0, 0], ["Be", "4i", 0.3758, 0, 0.715], ["In", "2c", 0, 0, 0.5], ["F", "4i", 0.2529, 0, 0.5513], ["F", "4i", 0.3022, 0, 0.8797], ["F", "8j", 0.0134, 0.2617, 0.3075]], "relaxed_in": "r²SCAN", "before_relaxation": {"source": "a calculated one from the Alexandria database", "space_group": "C2/m", "cell": {"a": 8.294, "b": 5.445, "c": 8.023, "beta": 93.57}, "sites": [["K", "2a", 0, 0, 0], ["Be", "4i", 0.3717, 0, 0.7168], ["In", "2c", 0, 0, 0.5], ["F", "4i", 0.249, 0, 0.556], ["F", "4i", 0.3014, 0, 0.8826], ["F", "8j", 0.0189, 0.2621, 0.3077]]}}, "notes_on_the_results": {"notes": ["Through its 4 F, Be shares corners with 3 In. Through its 6 F, In shares corners with 6 Be. That count leaves out K.", "No moments survive from a start with parallel spins.", "The band gap is indirect, from the zone-boundary point k = (0, 0, 0.5) to Γ. The least direct gap lies at Γ. Here k is in the reciprocal axes of the conventional cell."]}, "run_times": {"relaxation_and_ground_state": ["The learned potential PET-MAD, first guess at the structure, which DFT may not use (12 atoms): 19 s on 4 vCPUs (Intel Xeon).", "r²SCAN single point, 2 runs (12 atoms): 14 s (63 k-points, spin-polarised) and 18 s (240 k-points) on 4 vCPUs (Intel Xeon).", "r²SCAN relaxation (12 atoms, 63 k-points, 6 steps): 17 s on 4 vCPUs (Intel Xeon).", "r²SCAN single point with band energies (12 atoms, 63 k-points, bands at 116 k-points): 6 s on 16 vCPUs (Intel Xeon).", "r²SCAN single point with band energies (12 atoms, 63 k-points, bands at 22 k-points): 11 s on 4 vCPUs (Intel Xeon).", "Together these used 6.9 vCPU-minutes."]}}